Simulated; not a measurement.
{"formula": "YIr6B5", "space_group": "C2/m", "property": "Mössbauer parameters", "of": {"nucleus": "193Ir"}, "method": {"name": "r²SCAN", "program": "dft", "known_error": "These runs use's own PAW data, which differ from the ground state's."}, "notes": ["Spin–orbit coupling is left out, which can move the gradients at and beside Ir. In our tests it moved some heavy elements' by next to nothing, and Bi's in Bi₂Se₃ by over half.", "Where the asymmetry is near 1, the signs and Vzz's axis say little."], "values": {"sites": {"Ir1": {"isomer_shift_mm_per_s": 0.42, "quadrupole_splitting_mm_per_s": 0.67, "Vzz_1e21_V_per_m2": 3.84, "asymmetry": 0.92, "Vzz_axis": "at 16° to its shortest bond (to B)"}, "Ir2": {"isomer_shift_mm_per_s": -0.05, "quadrupole_splitting_mm_per_s": 3.47, "Vzz_1e21_V_per_m2": 20.2, "asymmetry": 0.85, "Vzz_axis": "at 68° to its shortest bond (to B)"}}, "mean_isomer_shift_mm_per_s": 0.11}, "structure": {"cell": {"a": 5.803, "b": 9.388, "c": 6.319, "beta": 117}, "sites": [["Y", "2a", 0, 0, 0], ["Ir", "4i", 0.3636, 0, 0.7394], ["Ir", "8j", 0.1261, 0.2541, 0.7478], ["B", "2d", 0, 0.5, 0.5], ["B", "4g", 0, 0.3205, 0], ["B", "4h", 0, 0.0951, 0.5]], "relaxed_in": "r²SCAN", "starting_structure": "a calculated one from the Alexandria database"}, "ground_state": {"method": "r²SCAN", "program": "dft", "energy_above_hull_meV_per_atom": 27, "magnetic_order": "none"}, "notes_on_the_results": {"notes": ["The parameters are for atoms at rest. Velocities are for the γ ray of 73 keV. The splitting has the sign of eQVzz, for the ground level's tabulated quadrupole moment Q of +751 mb (Stone, IAEA, INDC(NDS)-0833, 2021). A site's number counts its element's sites in the structure's order.", "By Löwdin's projections in the DFT code, Ir1's d orbitals hold 7.78 electrons, and dxy + dx²−y² − (dxz + dyz)/2 − dz² is −0.06, with z along the axis of Vzz; Ir2's d orbitals hold 7.89 electrons, and dxy + dx²−y² − (dxz + dyz)/2 − dz² is −0.23, with z along the axis of Vzz. These counts move charge from anions to cations, so they compare only between sites with like neighbours, and to about 0.03 electron. A positive imbalance makes Vzz more positive, but uneven p orbitals, which aren't counted, often outweigh it.", "The isomer shift is against Ir metal, from the density at the nucleus by a straight line that is fitted to the measured shifts of 7 sites. So few sites make the known error itself unsure, and five of them are complex ions, which we calculated in salts of our own choice."]}, "run_times": {"this_property": ["r²SCAN single point with electric field gradients (12 atoms, 1,200 k-points): 72 s on 4 vCPUs (Intel Xeon).", "r²SCAN single point with electric field gradients on a coarser k-mesh as a check (12 atoms, 648 k-points): 42 s on 4 vCPUs (Intel Xeon).", "r²SCAN single point (12 atoms, 648 k-points): 14 s on 16 vCPUs (AMD EPYC).", "Together these used 11 vCPU-minutes."]}}